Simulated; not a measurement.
{"material": "amorphous SiO₂/largely crystalline HfO₂ with an oxide layer of 75% Zr and 25% Lu", "family": "dipole layers between amorphous silica and largely crystalline hafnia", "design": {"dopant": "Zr", "codopant": "Lu", "share": 25}, "added_cations_1e14_per_cm2": {"Lu": 1.81, "Zr": 5.44}, "method": "Learned potentials made this structure. NEP89 quenched the two films, and PET-MAD relaxed them, and then, with every mass set to 25 u, melted the middle of the stack at 5000 K, held it at 3200 K for 4.5 ps, cooled it to 1400 K in 9 ps and then to 100 K, and relaxed it. r²SCAN at 500 eV (PAW, Γ point, dipole correction) then relaxed it for up to 12 steps, towards 0.12 eV/Å. Atoms tagged 0 stayed where the potentials put them, and those tagged 2 moved as one body. The undoped stacks' and crystalline oxides' values were calculated beforehand in the DFT code, with the same PAW files. A threshold shift is the vacuum step of a blank, which is the same stack with a layer of HfO₂, less this stack's.", "check_against_measurements": "This method missed its check: for six elements, differences between mean shifts were 0.32 V off, where 0.25 was allowed and predicting no change gives 0.44. That supports a large change's direction, and not its size. The other quantities are unchecked. No measured shift was compared for Lu. No measured shift was compared for Zr.", "limits": "There is no silicon channel, gate metal or fixed charge, and the layer was put at the interface by hand. The potentials have no explicit long-range electrostatics. PET-MAD's energies favour large dipoles more than r²SCAN's do, so it probably exaggerates differences between layers. The slab's free faces can set its gap. The melt's height is fixed by an assumed volume for each oxide, which the added thickness mostly repeats.", "note": "This is one small glass. Its step scatters from glass to glass by 0.6 to 1.2 V, depending on the layer, so only the mean of many is a prediction. A state's shares are as the DFT code divides it among the atoms, and another division would give other shares.", "zero_of_the_shifts": "The blank only adds HfO₂ to HfO₂, which should shift nothing, yet its vacuum step lies 0.26 ± 0.05 V from that of the stack with no layer, for an unknown cause. So the zero of these shifts is unsure by about that much, and those from the blank were mostly more negative than the measured ones. This layer's mean shift is negative from the blank and positive from the stack with no layer, so the calculation doesn't show which way it moves a threshold.", "threshold_shift_of_all_cells_V": {"mean": -0.093, "standard_error": 0.061, "cells": 127, "mean_from_the_stack_with_no_layer": 0.165}, "r2SCAN": {"vacuum_step_hafnia_less_silica_eV": -1.363, "slab_gap_eV": 4.101, "highest_filled_state_shares": {"Si": 0.0, "O": 0.95, "Hf": 0.04, "Lu": 0.0, "Zr": 0.0}, "lowest_empty_state_shares": {"Si": 0.0, "O": 0.36, "Hf": 0.41, "Lu": 0.0, "Zr": 0.23}, "threshold_shift_V": 0.122, "largest_force_left_eV_per_angstrom": 0.087, "dopants": {"Lu": {"effective_coordination_number": 5.43, "oxygen_bond_angstrom": 2.215, "share_of_its_oxygens_on_Si": 0.33, "share_of_its_oxygens_on_Hf": 0.58}, "Zr": {"effective_coordination_number": 4.77, "oxygen_bond_angstrom": 2.063, "share_of_its_oxygens_on_Si": 0.48, "share_of_its_oxygens_on_Hf": 0.52}}, "Si_O_Si_bridges": 40, "oxygens_on_one_Si": 16, "O_O_bonds": 0}, "structure_from_the_learned_potentials": {"cell_angstrom": [10.5, 10.5, 29.0], "elements": "Si Si O O O O Si Si O Si Si Si O O Si O O O O O Si Si Si O Si Si O O Si Si O Si O O O O O Si Si O O O O O O O O O O O Si O Si O O O Si O O O Si O O O O O O O O Si Si O O O O O Hf Hf Hf O O O Hf O O O O O Hf O Hf O Hf O O O O Hf O O Hf O Hf Hf Hf O O Hf Hf O Hf O O O O O Hf O O O O O Hf Hf Hf O Hf O Hf O O O O O O Hf O O O O O Hf O Hf O Lu Zr O Lu Zr O O O Zr O O Zr Zr O O O Zr O O O O O", "tags": "11101110100010000010101010011111000100001110011001001010010111100110010111211111121212222121212112221222111211222212111221212112221111222222112111111111111111111111111", "positions_angstrom": [[1.824, 0.744, 12.162], [8.1, 1.049, 9.102], [2.222, 5.848, 9.563], [2.651, 1.291, 7.128], [1.039, 10.417, 13.364], [8.604, 9.406, 12.467], [4.119, 7.307, 12.103], [8.625, 1.405, 6.019], [7.836, 4.859, 13.704], [2.862, 2.906, 7.059], [1.826, 6.92, 8.412], [10.411, 3.842, 5.969], [2.777, 6.973, 12.946], [6.499, 3.457, 7.292], [7.624, 4.631, 7.336], [4.256, 3.054, 6.138], [7.015, 5.874, 6.512], [8.949, 10.359, 5.596], [4.877, 5.873, 12.019], [7.37, 8.236, 5.471], [7.741, 9.87, 11.191], [3.783, 0.12, 7.166], [2.591, 4.287, 9.835], [3.461, 9.398, 6.135], [8.27, 6.039, 14.709], [7.291, 8.768, 8.677], [8.755, 1.414, 7.662], [7.652, 7.511, 14.304], [1.627, 8.146, 17.019], [7.819, 3.88, 10.166], [6.443, 0.184, 11.812], [6.039, 8.048, 14.269], [2.096, 7.242, 5.266], [6.136, 8.044, 7.787], [7.091, 1.838, 5.533], [7.665, 5.539, 16.164], [9.135, 4.276, 6.882], [0.604, 6.722, 5.753], [6.324, 7.329, 6.323], [3.176, 3.6, 8.517], [3.718, 3.924, 10.954], [0.808, 2.019, 11.985], [7.447, 2.407, 9.622], [7.843, 4.937, 8.9], [9.776, 2.42, 5.387], [7.479, 8.463, 10.279], [1.656, 8.367, 9.166], [1.421, 3.504, 6.552], [3.222, 7.095, 7.588], [9.206, 3.713, 11.036], [3.409, 7.758, 6.11], [8.639, 8.682, 7.718], [5.107, 4.294, 11.755], [4.869, 7.239, 5.602], [3.76, 8.222, 10.772], [10.0, 7.893, 5.488], [8.78, 8.806, 6.069], [2.168, 10.402, 10.803], [7.026, 10.352, 8.925], [6.522, 4.309, 10.99], [0.276, 3.51, 11.504], [5.214, 6.956, 15.124], [1.147, 3.665, 10.15], [5.224, 0.85, 6.942], [3.758, 9.966, 8.627], [9.852, 5.933, 15.187], [5.35, 3.187, 12.959], [0.204, 5.249, 5.132], [0.657, 6.54, 7.37], [2.869, 9.254, 9.848], [5.748, 2.313, 6.42], [8.844, 0.362, 10.39], [8.98, 6.843, 19.1], [0.62, 5.163, 17.728], [7.896, 2.514, 23.862], [0.223, 7.714, 13.75], [2.198, 0.942, 19.112], [10.417, 4.051, 19.631], [3.935, 7.649, 19.619], [0.643, 4.642, 12.613], [3.645, 10.045, 19.44], [2.646, 6.019, 23.856], [7.341, 7.938, 19.388], [10.337, 2.517, 23.805], [0.418, 0.409, 18.182], [7.898, 6.013, 23.857], [2.639, 9.518, 23.86], [10.291, 7.77, 21.848], [9.042, 7.766, 23.435], [3.461, 5.865, 20.165], [6.455, 9.514, 22.335], [5.142, 4.056, 15.69], [9.043, 0.763, 23.437], [6.186, 9.44, 20.198], [7.568, 4.261, 22.045], [2.319, 4.721, 15.181], [7.121, 8.548, 17.596], [3.789, 0.765, 23.435], [5.041, 0.764, 21.85], [7.571, 0.762, 22.049], [1.593, 3.666, 16.738], [5.042, 7.763, 21.848], [3.789, 7.767, 23.432], [3.792, 4.266, 23.437], [7.635, 2.798, 18.569], [6.034, 9.594, 14.764], [2.139, 7.954, 18.619], [1.206, 6.019, 22.329], [9.703, 0.529, 19.821], [8.704, 4.502, 18.59], [6.456, 6.013, 22.334], [7.57, 7.765, 22.047], [5.041, 4.264, 21.852], [10.293, 0.765, 21.849], [4.433, 1.401, 15.343], [10.338, 6.018, 23.802], [0.183, 7.844, 19.64], [5.857, 1.148, 17.81], [0.998, 9.735, 20.253], [2.319, 7.769, 22.041], [2.321, 0.768, 22.044], [6.35, 2.468, 20.239], [6.455, 2.511, 22.335], [4.55, 2.57, 17.047], [1.203, 9.518, 22.33], [9.04, 2.496, 20.076], [5.265, 0.739, 19.744], [10.334, 9.518, 23.804], [1.206, 2.517, 22.332], [2.644, 2.518, 23.861], [6.977, 1.643, 14.413], [5.912, 3.857, 18.145], [6.198, 6.184, 20.112], [0.109, 2.858, 17.901], [5.08, 9.514, 23.802], [9.043, 4.262, 23.432], [5.086, 2.514, 23.809], [5.088, 6.018, 23.808], [7.891, 9.514, 23.868], [2.32, 4.267, 22.045], [2.314, 7.03, 16.065], [9.38, 5.988, 17.288], [10.292, 4.263, 21.847], [9.841, 1.419, 16.676], [2.627, 1.787, 17.225], [7.083, 10.305, 16.479], [1.3, 6.037, 13.9], [5.264, 8.2, 12.847], [2.408, 0.704, 15.134], [4.029, 5.882, 16.276], [0.038, 7.834, 17.403], [3.883, 2.258, 19.399], [8.156, 2.705, 16.463], [5.421, 1.066, 13.344], [3.243, 0.999, 12.964], [1.182, 2.376, 20.199], [6.924, 3.559, 14.923], [9.87, 9.39, 13.887], [4.591, 6.93, 17.951], [3.373, 4.278, 17.653], [9.129, 10.314, 15.6], [4.803, 4.483, 19.721], [1.884, 9.564, 16.32], [0.73, 5.972, 20.248], [8.948, 9.188, 19.917], [0.794, 2.142, 15.461], [8.386, 0.853, 18.213]]}, "structure_after_r2SCAN": {"cell_angstrom": [10.5, 10.5, 29.0], "elements": "Si Si O O O O Si Si O Si Si Si O O Si O O O O O Si Si Si O Si Si O O Si Si O Si O O O O O Si Si O O O O O O O O O O O Si O Si O O O Si O O O Si O O O O O O O O Si Si O O O O O Hf Hf Hf O O O Hf O O O O O Hf O Hf O Hf O O O O Hf O O Hf O Hf Hf Hf O O Hf Hf O Hf O O O O O Hf O O O O O Hf Hf Hf O Hf O Hf O O O O O O Hf O O O O O Hf O Hf O Lu Zr O Lu Zr O O O Zr O O Zr Zr O O O Zr O O O O O", "tags": "11101110100010000010101010011111000100001110011001001010010111100110010111211111121212222121212112221222111211222212111221212112221111222222112111111111111111111111111", "positions_angstrom": [[1.752, 0.801, 12.032], [8.081, 1.062, 9.088], [2.215, 5.865, 9.569], [2.651, 1.291, 7.128], [0.96, 10.512, 13.245], [8.547, 9.492, 12.463], [4.0, 7.313, 11.987], [8.625, 1.405, 6.019], [7.6, 4.9, 13.472], [2.862, 2.906, 7.059], [1.826, 6.92, 8.412], [10.411, 3.842, 5.969], [2.664, 6.999, 12.834], [6.499, 3.457, 7.292], [7.624, 4.631, 7.336], [4.256, 3.054, 6.138], [7.015, 5.874, 6.512], [8.949, 10.359, 5.596], [4.779, 5.892, 11.921], [7.37, 8.236, 5.471], [7.72, 9.903, 11.149], [3.783, 0.12, 7.166], [2.507, 4.285, 9.798], [3.461, 9.398, 6.135], [8.057, 6.073, 14.471], [7.291, 8.768, 8.677], [8.755, 1.414, 7.662], [7.459, 7.557, 14.096], [1.362, 8.24, 16.789], [7.715, 3.864, 10.131], [6.386, 0.197, 11.708], [5.881, 8.118, 14.11], [2.096, 7.242, 5.266], [6.136, 8.044, 7.787], [7.091, 1.838, 5.533], [7.422, 5.617, 15.923], [9.135, 4.276, 6.882], [0.604, 6.722, 5.753], [6.324, 7.329, 6.323], [3.176, 3.6, 8.517], [3.564, 3.904, 10.972], [0.761, 2.082, 11.849], [7.361, 2.393, 9.575], [7.843, 4.937, 8.9], [9.776, 2.42, 5.387], [7.506, 8.47, 10.272], [1.589, 8.391, 9.088], [1.421, 3.504, 6.552], [3.222, 7.095, 7.588], [9.09, 3.684, 11.004], [3.409, 7.758, 6.11], [8.639, 8.682, 7.718], [4.984, 4.305, 11.691], [4.869, 7.239, 5.602], [3.659, 8.21, 10.66], [10.0, 7.893, 5.488], [8.78, 8.806, 6.069], [2.08, 10.429, 10.698], [7.026, 10.352, 8.925], [6.362, 4.281, 10.866], [0.178, 3.551, 11.384], [5.021, 7.084, 14.994], [1.018, 3.717, 10.004], [5.224, 0.85, 6.942], [3.758, 9.966, 8.627], [9.634, 5.934, 14.939], [5.257, 3.233, 12.912], [0.204, 5.249, 5.132], [0.657, 6.54, 7.37], [2.795, 9.27, 9.776], [5.748, 2.313, 6.42], [8.838, 0.404, 10.375], [8.684, 6.99, 18.809], [0.376, 5.296, 17.509], [7.576, 2.623, 23.633], [0.139, 7.816, 13.697], [1.911, 1.06, 18.906], [10.136, 4.17, 19.42], [3.647, 7.83, 19.429], [0.54, 4.705, 12.46], [3.355, 10.153, 19.21], [2.326, 6.128, 23.627], [7.03, 8.046, 19.12], [10.018, 2.626, 23.576], [0.155, 0.548, 17.956], [7.578, 6.122, 23.628], [2.32, 9.627, 23.63], [9.972, 7.879, 21.619], [8.723, 7.875, 23.206], [3.154, 6.046, 19.975], [6.136, 9.623, 22.106], [4.909, 4.167, 15.541], [8.724, 0.872, 23.208], [5.859, 9.523, 19.967], [7.249, 4.37, 21.816], [2.169, 4.798, 15.023], [6.829, 8.721, 17.354], [3.47, 0.874, 23.206], [4.722, 0.873, 21.621], [7.251, 0.871, 21.82], [1.366, 3.797, 16.561], [4.722, 7.872, 21.619], [3.47, 7.876, 23.203], [3.472, 4.375, 23.207], [7.36, 2.928, 18.38], [5.848, 9.682, 14.556], [1.843, 8.09, 18.395], [0.886, 6.128, 22.1], [9.412, 0.637, 19.588], [8.449, 4.63, 18.376], [6.136, 6.122, 22.105], [7.25, 7.874, 21.818], [4.722, 4.374, 21.623], [9.973, 0.874, 21.62], [4.303, 1.463, 15.232], [10.019, 6.127, 23.573], [-0.127, 7.962, 19.395], [5.635, 1.301, 17.638], [0.696, 9.859, 20.023], [2.0, 7.879, 21.812], [2.001, 0.878, 21.814], [6.084, 2.539, 20.03], [6.135, 2.62, 22.106], [4.321, 2.695, 16.89], [0.884, 9.628, 22.1], [8.77, 2.616, 19.86], [4.985, 0.849, 19.532], [10.014, 9.628, 23.575], [0.887, 2.627, 22.102], [2.325, 2.627, 23.632], [6.834, 1.664, 14.274], [5.644, 4.007, 17.982], [5.901, 6.294, 19.903], [-0.137, 2.994, 17.692], [4.761, 9.623, 23.573], [8.723, 4.372, 23.203], [4.767, 2.623, 23.58], [4.769, 6.127, 23.579], [7.571, 9.624, 23.638], [2.001, 4.376, 21.816], [2.092, 7.11, 15.884], [9.126, 6.075, 17.045], [9.973, 4.373, 21.617], [9.592, 1.587, 16.461], [2.396, 1.908, 17.021], [6.856, 10.513, 16.267], [1.146, 6.11, 13.76], [5.129, 8.249, 12.686], [2.242, 0.84, 14.985], [3.832, 5.999, 16.119], [-0.231, 7.934, 17.125], [3.608, 2.356, 19.198], [7.881, 2.823, 16.273], [5.321, 0.993, 13.233], [3.168, 1.053, 12.832], [0.902, 2.498, 19.98], [6.647, 3.624, 14.681], [9.825, 9.502, 13.861], [4.343, 7.075, 17.79], [3.127, 4.411, 17.523], [8.924, 10.439, 15.462], [4.458, 4.645, 19.502], [1.598, 9.654, 16.057], [0.407, 6.099, 20.02], [8.636, 9.301, 19.679], [0.572, 2.276, 15.27], [8.129, 0.99, 17.998]]}, "run_times": ["melt and quench of 2 cells with the learned potential PET-MAD, 64 runs (167 atoms): 2,313 to 8,141 s each on 4 vCPUs (AMD EPYC, Intel Xeon).", "r²SCAN relaxation, 128 runs (167 atoms): 123 to 738 s each on 16 vCPUs (AMD EPYC, Intel Xeon).", "HSE06 single point, 4 runs (167 atoms): 659 to 696 s each on 16 vCPUs (AMD EPYC)."]}